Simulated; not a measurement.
{"formula": "Ba3SrNb2O9", "space_group": "P6_3/m", "property": "lattice thermal conductivity", "of": {"temperature_K": 300}, "method": {"name": "the phonons' Boltzmann equation with three-phonon, four-phonon and isotope scattering, and wave-like tunnelling between branches, on forces from r²SCAN", "program": "The DFT code, phono3py 4.13 and FourPhonon 1.3, with our own scripts for the force constants", "known_error": "In our tests near 300 K, some in PBEsol, crystals that were too anharmonic for this method or had imaginary modes came out at 0.3 to 4 times the measured value."}, "notes": ["An element's sites are numbered in the order in which the structure lists them.", "Wavevectors q are in the reciprocal axes of the conventional cell.", "The remaining notes are on the crystal's structure and ground state.", "In a wide-gap oxide of Ti, V, Nb, Ta, Mo or W, the gap in r²SCAN is typically 0 to 15% below the measured edge of absorption, by our tests."], "caution": "Some of these results are doubtful; see the notes after them.", "structure": {"cell": {"a": 6.077, "c": 15.499}, "sites": [["Ba", "2a", 0, 0, 0.25], ["Ba", "4f", "1/3", "2/3", 0.122], ["Sr", "2b", 0, 0, 0], ["Nb", "4f", "1/3", "2/3", 0.654], ["O", "6h", 0.4754, 0.0425, 0.25], ["O", "12i", 0.1156, 0.354, 0.5993]], "relaxed_in": "r²SCAN", "starting_structure": "a measured one from the Crystallography Open Database"}, "values": {"conductivity_W_per_m_K": null}, "ground_state": {"method": "r²SCAN", "program": "dft", "energy_above_hull_meV_per_atom": 0, "magnetic_order": "none"}, "notes_on_the_results": {"notes": ["The conductivity isn't settled, since at 300 K the calculated widths of its phonons are on average 9.7% of their frequencies, and we trust this perturbation theory only up to 8%. The fitted force constants give no imaginary phonon.", "The solution itself came to 1.00 W/(m K), as a mean over directions. That and the figures below may be far off, and count as no values. In our tests, crystals that were too anharmonic mostly came out at 0.4 to 0.9 times their measured conductivities, but CuI at 4 times. The force constants were fitted to the forces in 48 randomly displaced supercells, with Born charges found by perturbation theory with r²SCAN.", "By direction, the solution came to 1.04 W/(m K) in the plane of a and b, and 0.92 along c.", "The heat capacity is 2.07 MJ/(m³ K). In displacements as large as classical thermal motion's, the cubic forces are 16% of the harmonic ones. The strongest bonds set that figure, which says little of a loosely held atom. Over all the modes, most of which carry little heat, the phonons' widths are on average 9.7% of their frequencies. Four-phonon collisions make 17% of the scattering of those that carry the heat.", "Half of the heat is carried by phonons below 42 cm⁻¹, and nine tenths below 426, in a spectrum that reaches 805 and whose widest gap runs from 590 to 636. Half is carried by free paths of over 3.5 nm, in modes that hold 0.75% of the heat capacity. Half is carried by phonons that are faster than 2.3 km/s, and half by those that live longer than 2.1 ps. These medians follow whichever modes still carry the heat, so more scattering can raise them.", "By frequency, in steps of 100 cm⁻¹ from zero, the shares of the heat are 72, 10, 4, 4, 4 and 2%, with 5% above 600. By branch, counted from the lowest at each wavevector, the first 6 carry 19, 23, 8, 4, 8 and 1%, and the other 84 together 37%.", "These are the 8 modes with the largest shares of the heat on this mesh of 147 wavevectors, each with its number of equivalent wavevectors, its frequency, speed and lifetime, and their joint share: branch 2 at q = (1/7, 0, 0), ×6, 25 cm⁻¹, 2.7 km/s, 15 ps, 14.8%; branch 1 at q = (1/7, 0, 0), ×6, 24 cm⁻¹, 2.5 km/s, 9.9 ps, 7.9%; branch 5 at q = (1/7, 0, 0), ×6, 46 cm⁻¹, 3.6 km/s, 3.3 ps, 5.6%; branch 3 at q = (0, 0, 1/3), ×2, 29 cm⁻¹, 3.2 km/s, 13 ps, 4.8%; branch 2 at q = (0, 0, 1/3), ×2, 18 cm⁻¹, 2.5 km/s, 18 ps, 4.1%; branch 1 at q = (0, 0, 1/3), ×2, 18 cm⁻¹, 2.5 km/s, 18 ps, 4.1%; branch 1 at q = (1/7, 0, 1/3), ×12, 25 cm⁻¹, 1.6 km/s, 7.0 ps, 3.7%; branch 3 at q = (1/7, 0, 1/3), ×12, 31 cm⁻¹, 1.7 km/s, 3.1 ps, 2.0%. The modes nearest Γ also stand for the longer waves that the mesh misses, so their shares, and those of the lowest frequencies, depend on the mesh. The four-phonon rates are sampled at random, so the lifetime and share of a mode that is scattered mostly that way can be far off.", "It would be 12% higher without four-phonon scattering, the same with one isotope of each element, and the same by relaxation times. Tunnelling between modes gives 50% of it, or 0.50 W/(m K), which is left out of the shares of the heat above. Our own correction for the longest sound waves, which phono3py's mesh samples poorly, gives 10% of the conductivity. In grains of 100 nm, whose walls scatter every phonon, it is 0.93 W/(m K), or 93% as much. Of the heat in those grains, tunnelling aside, half is carried below 46 cm⁻¹ and nine tenths below 449, and the lowest three branches carry 43%. With the bulk crystal's tunnelling, the conductivity within such a grain is 0.97 W/(m K) along a, 0.97 along b and 0.84 along c. Tunnelling isn't calculated again for the mean values without four-phonon scattering, with one isotope of each element and in grains, but is held at 0.50 W/(m K).", "By the fitted force constants, the lowest optical mode at Γ is 39 cm⁻¹, with 56% of its kinetic energy on O (52% on O2), 30% on Ba (30% on Ba2) and 14% on Nb; and the lowest mode of the waves that double the cell, at M, is 17 cm⁻¹, moving the atoms mostly along c, with 61% of its kinetic energy on Ba (61% on Ba2), 17% on O (13% on O2) and 15% on Nb. Under 40 cm⁻¹ the fit can be off by tens of cm⁻¹, and can hide a weak instability.", "At 300 K its phonons are strongly damped. Heat then also shifts their frequencies, which is left out, and can change the value by a third or more.", "A separate calculation of its harmonic spectrum, by frozen waves, found no imaginary mode at its own wavevectors."]}, "run_times": {"this_property": ["Drawing of randomly displaced supercells: 2 s on 4 vCPUs (AMD EPYC).", "r²SCAN single point, 52 runs: from 9 s (90 atoms, 2 k-points) to 39 s (150 atoms, 4 k-points) on 16 vCPUs (AMD EPYC), summing to 18 min.", "r²SCAN DFPT permittivity and Born charges with their ground state (30 atoms, 32 k-points, further k-points of its own for the field's response): 4 s on one H100 GPU.", "phono3py and FourPhonon, phonon Boltzmann transport with three-phonon scattering and randomly sampled four-phonon processes, after a fit of force constants to given forces (30 atoms, 147 three-phonon q-points): 4.0 min on 16 vCPUs (Intel Xeon).", "Together these used 5.7 vCPU-hours and 4 s of an H100."]}}